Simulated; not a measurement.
{"formula": "C7H3KN2O6", "space_group": "C2/c", "property": "lattice thermal conductivity", "of": {"temperature_K": 600}, "method": {"name": "the phonons' Boltzmann equation by relaxation times, with three-phonon and isotope scattering, and wave-like tunnelling between branches, on forces from r²SCAN+rVV10", "program": "The DFT code and phono3py 4.13, with our own scripts for the force constants", "known_error": "In our tests near 300 K, some in PBEsol, crystals that were too anharmonic for this method or had imaginary modes came out at 0.3 to 4 times the measured value."}, "notes": ["Hydrogen's zero-point motion is large, and its effect on the force constants is left out. An element's sites are numbered in the order in which the structure lists them.", "Wavevectors q are in the reciprocal axes of the conventional cell. After ≡ comes the shortest equivalent one.", "The remaining notes are on the crystal's structure and ground state.", "The gap in r²SCAN+rVV10 is typically 20 to 30% too narrow, by our tests."], "caution": "Some of these results are doubtful; see the notes after them.", "structure": {"cell": {"a": 9.814, "b": 17.765, "c": 7.04, "beta": 135.28}, "sites": [["K", "4e", 0, 0.0441, 0.25], ["C", "4e", 0, 0.6258, 0.25], ["C", "4e", 0, 0.7844, 0.25], ["C", "4e", 0, 0.8698, 0.25], ["C", "8f", 0.0584, 0.2549, 0.969], ["C", "8f", 0.061, 0.333, 0.9666], ["O", "8f", 0.0264, 0.0984, 0.9332], ["O", "8f", 0.1292, 0.4427, 0.1962], ["O", "8f", 0.2082, 0.3371, 0.4066], ["N", "8f", 0.137, 0.3739, 0.2058], ["H", "4e", 0, 0.5649, 0.25], ["H", "8f", 0.1038, 0.2246, 0.1397]], "relaxed_in": "r²SCAN+rVV10", "starting_structure": "a measured one from the Crystallography Open Database"}, "values": {"conductivity_W_per_m_K": null}, "ground_state": {"method": "r²SCAN+rVV10", "program": "dft", "energy_above_hull_meV_per_atom": 507, "magnetic_order": "none"}, "notes_on_the_results": {"notes": ["The conductivity isn't settled, since the fitted force constants give imaginary phonons, among them one of 14i cm⁻¹ at the zone-boundary point q = (1, 0, 0) ≡ (0, 1, 0) (in the Brillouin zone of C2/c), moving the atoms mostly along a, with 50% of its kinetic energy on O (33% on O2), 28% on C and 14% on N, so the crystal may be unstable at 0 K in this method, though the error from the fit or the k-points can be as large in a soft mode.", "With the imaginary modes simply left out, phono3py gives 0.93 W/(m K) at 600 K, as a mean over directions, with principal values from 0.27 to 1.4. That is by relaxation times and tunnelling, and without four-phonon scattering. It may be far off, and counts as no value. In our test in DFT, five real crystals with modes of up to 110i cm⁻¹ came out at 0.3 to 1.9 times their measured conductivities.", "Its harmonic spectrum, by frozen waves, leaves it unsettled whether any mode is imaginary. The lowest came out at 13i cm⁻¹ at the zone-boundary point q = (1, 0, 0) ≡ (0, 1, 0).", "The remaining notes are on the crystal's structure and ground state.", "Its volume ends 7% smaller than in the measured structure from which it began."]}, "run_times": {"this_property": ["Drawing of randomly displaced supercells: 8 s on 4 vCPUs (Intel Xeon).", "r²SCAN+rVV10 single point, 74 runs: from 10 s (114 atoms, 6 k-points) to 51 s (190 atoms, 12 k-points) on 16 vCPUs (AMD EPYC), summing to 27 min.", "r²SCAN DFPT permittivity and Born charges with their ground state (38 atoms, 32 k-points, further k-points of its own for the field's response): 44 s on 16 vCPUs (AMD EPYC).", "phono3py, harmonic phonons, after a fit of force constants to given forces (38 atoms, 150 q-points): 11 min on 16 vCPUs (AMD EPYC).", "phono3py, phonon Boltzmann transport by relaxation times with three-phonon scattering, after a fit of force constants to given forces (38 atoms, 150 q-points): 16 min on 16 vCPUs (AMD EPYC).", "Together these used 15 vCPU-hours."]}}